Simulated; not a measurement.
{"formula": "Ti2MnCoIr2Ga2", "space_group": "P-4m2", "property": "plasma frequency and Fermi velocity", "method": {"name": "r²SCAN", "program": "The DFT code and BoltzTraP2 26.3.1", "known_error": "In our tests on 28 metals, its plasma frequencies missed the measured ones by 13% in the median and were mostly too high, most of all in the magnets Fe and FeSn, at 1.7 and 2.6 times the measured."}, "notes": ["BoltzTraP2 interpolated the bands from 180 irreducible k-points. The sums over the Fermi surface are at 300 K, without spin–orbit coupling. The plasma frequency is Drude's, unscreened. All electrons are taken to have one mean free path λ, which isn't calculated. Correlations that make electrons heavier are left out.", "These are the figures of the magnetic order that is given, and can change much with that order.", "The remaining notes are on the crystal's structure and ground state.", "r²SCAN puts the magnetic metals Cr, Fe and Co too low in energy beside many of their compounds, so one that has been made can seem unstable, most of all where that element is among its competing phases.", "r²SCAN can give a metal moments that are too large, or that the real one lacks, and can choose the wrong order."], "values": {"plasma_frequency_eV": 2.52, "rms_fermi_velocity_1e5_m_per_s": 3.31, "resistivity_times_mean_free_path_1e-16_ohm_m2": 28.8, "lowest_plasma_frequency_eV": 2.46, "highest_plasma_frequency_eV": 2.62, "resistivity_times_mean_free_path_along_best_axis_1e-16_ohm_m2": 28.0, "resistivity_times_mean_free_path_along_worst_axis_1e-16_ohm_m2": 29.3, "spin_polarisation_of_current_percent": 53}, "structure": {"cell": {"a": 4.247, "c": 6.192}, "sites": [["Ti", "2g", 0, 0.5, 0.2595], ["Mn", "1a", 0, 0, 0], ["Co", "1c", 0.5, 0.5, 0.5], ["Ir", "1b", 0.5, 0.5, 0], ["Ir", "1d", 0, 0, 0.5], ["Ga", "2g", 0, 0.5, 0.7428]], "relaxed_in": "r²SCAN", "starting_structure": "a calculated one from the Open Quantum Materials Database"}, "ground_state": {"method": "r²SCAN", "program": "dft", "energy_above_hull_meV_per_atom": 17, "magnetic_order": "ferrimagnetic"}, "notes_on_the_results": {"notes": ["The plasma frequency is 2.46 eV in the ab plane and 2.62 along c, with a root mean square of 2.52.", "The resistivity times λ is 29.3 × 10⁻¹⁶ Ω m² in the ab plane and 28.0 along c, with a harmonic mean of 28.8.", "The mean plasma frequency is 2.20 eV for the majority spin and 1.22 eV for the minority spin, which add in squares. In these sums the two spins have 0.13 and 0.18 states per eV and atom, with root-mean-square velocities of 4.49 and 2.10 × 10⁵ m/s. With one relaxation time, the current's spin polarisation is 53%, in favour of the majority spin."]}, "run_times": {"this_property": ["r²SCAN single point with band energies, 3 runs (8 atoms, 768 k-points, spin-polarised): from 20 s (bands at 75 k-points) to 31 s (bands at 320 k-points) on 16 vCPUs (AMD EPYC), summing to 74 s.", "BoltzTraP2, band interpolation and Boltzmann transport, 2 runs (8 atoms, 7 bands): 5 s (75 irreducible k-points) and 6 s (180 irreducible k-points) on 4 vCPUs (AMD EPYC).", "Together these used 20 vCPU-minutes."]}}